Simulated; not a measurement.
{"material": "amorphous SiO₂/largely crystalline HfO₂ with an oxide layer of 75% Be and 25% Ti", "family": "dipole layers between amorphous silica and largely crystalline hafnia", "design": {"dopant": "Ti", "codopant": "Be", "share": 75}, "added_cations_1e14_per_cm2": {"Be": 5.44, "Ti": 1.81}, "method": "Learned potentials made this structure. NEP89 quenched the two films, and PET-MAD relaxed them, and then, with every mass set to 25 u, melted the middle of the stack at 5000 K, held it at 3200 K for 4.5 ps, cooled it to 1400 K in 9 ps and then to 100 K, and relaxed it. r²SCAN at 500 eV (PAW, Γ point, dipole correction) then relaxed it for up to 12 steps, towards 0.12 eV/Å. Atoms tagged 0 stayed where the potentials put them, and those tagged 2 moved as one body. The undoped stacks' and crystalline oxides' values were calculated beforehand in the DFT code, with the same PAW files. A threshold shift is the vacuum step of a blank, which is the same stack with a layer of HfO₂, less this stack's.", "check_against_measurements": "This method missed its check: for six elements, differences between mean shifts were 0.32 V off, where 0.25 was allowed and predicting no change gives 0.44. That supports a large change's direction, and not its size. The other quantities are unchecked. No measured shift was compared for Be. Measured with Ti alone, in other stacks: about +0.25 V for 1 nm of its oxide (Maeng et al., Applied Physics Letters 96, 082905, 2010).", "limits": "There is no silicon channel, gate metal or fixed charge, and the layer was put at the interface by hand. The potentials have no explicit long-range electrostatics. PET-MAD's energies favour large dipoles more than r²SCAN's do, so it probably exaggerates differences between layers. The slab's free faces can set its gap. The melt's height is fixed by an assumed volume for each oxide, which the added thickness mostly repeats.", "note": "This is one small glass. Its step scatters from glass to glass by 0.6 to 1.2 V, depending on the layer, so only the mean of many is a prediction. A state's shares are as the DFT code divides it among the atoms, and another division would give other shares.", "zero_of_the_shifts": "The blank only adds HfO₂ to HfO₂, which should shift nothing, yet its vacuum step lies 0.26 ± 0.05 V from that of the stack with no layer, for an unknown cause. So the zero of these shifts is unsure by about that much, and those from the blank were mostly more negative than the measured ones.", "threshold_shift_of_all_cells_V": {"mean": 0.125, "standard_error": 0.074, "cells": 128, "mean_from_the_stack_with_no_layer": 0.389}, "r2SCAN": {"vacuum_step_hafnia_less_silica_eV": -0.733, "slab_gap_eV": 2.721, "highest_filled_state_shares": {"O": 0.96, "Si": 0.0, "Hf": 0.04, "Ti": 0.0, "Be": 0.0}, "lowest_empty_state_shares": {"O": 0.19, "Si": 0.01, "Hf": 0.01, "Ti": 0.78, "Be": 0.01}, "threshold_shift_V": -1.173, "largest_force_left_eV_per_angstrom": 0.082, "dopants": {"Be": {"effective_coordination_number": 3.22, "oxygen_bond_angstrom": 1.593, "share_of_its_oxygens_on_Si": 0.79, "share_of_its_oxygens_on_Hf": 0.14}, "Ti": {"effective_coordination_number": 3.84, "oxygen_bond_angstrom": 1.86, "share_of_its_oxygens_on_Si": 0.56, "share_of_its_oxygens_on_Hf": 0.33}}, "Si_O_Si_bridges": 38, "oxygens_on_one_Si": 20, "O_O_bonds": 0}, "structure_from_the_learned_potentials": {"cell_angstrom": [10.5, 10.5, 28.0], "elements": "O O O O O Si O Si O O O O Si O Si O Si O Si O O O O Si O Si Si Si O Si O O O Si O Si Si O Si Si O O Si O O Si O Si O O O O O O O Si Si O O O O Si O O O O O O Si O O Si O Hf O O O O Hf Hf O O Hf O O Hf O O Hf O Hf O O O O O Hf O Hf O O O O O O O Hf O O O Hf Hf Hf O O Hf O Hf Hf O O O Hf Hf Hf O O O O O O Hf Hf Hf O O Hf O O O O O O Hf O O Ti O Be O Be Ti O Be O O Be O O Be O Be", "tags": "000101110101011001100000000101101110000000101101110011000101111110111101122221211211221121212222121122221221211221121212221111222112111211111212111111111111111111", "positions_angstrom": [[1.98, 3.914, 7.972], [7.871, 2.614, 8.09], [5.545, 5.747, 6.594], [5.075, 7.988, 10.478], [4.013, 0.08, 6.014], [9.239, 5.799, 13.815], [5.859, 2.895, 10.506], [4.107, 6.835, 11.18], [9.98, 6.447, 5.213], [8.61, 4.065, 10.395], [4.756, 4.007, 8.362], [0.332, 2.493, 12.527], [0.583, 4.335, 8.702], [5.439, 0.185, 10.24], [1.573, 8.448, 11.537], [0.914, 9.46, 8.952], [7.845, 2.907, 6.475], [2.489, 7.157, 11.132], [1.918, 0.104, 9.608], [8.814, 4.104, 5.954], [8.344, 1.584, 5.64], [6.611, 7.559, 8.271], [1.002, 4.284, 5.559], [5.262, 9.753, 6.63], [1.362, 9.98, 6.438], [8.335, 0.04, 6.162], [10.143, 5.045, 6.053], [5.73, 1.42, 11.222], [5.351, 8.254, 6.007], [6.602, 6.639, 15.213], [6.894, 0.732, 12.185], [2.798, 0.661, 8.266], [8.689, 6.774, 9.935], [3.872, 0.925, 13.481], [9.483, 1.927, 14.696], [9.176, 7.733, 5.851], [5.084, 4.227, 6.792], [10.095, 8.07, 7.148], [2.203, 3.553, 6.384], [0.196, 9.522, 7.503], [6.27, 3.27, 6.224], [4.989, 9.603, 8.217], [0.095, 2.947, 14.129], [9.394, 0.018, 7.417], [8.792, 1.484, 10.414], [5.402, 4.346, 9.809], [2.123, 1.965, 6.079], [3.905, 5.989, 14.104], [4.474, 1.648, 12.193], [3.523, 4.458, 13.865], [6.756, 10.362, 6.501], [8.835, 9.25, 5.233], [10.402, 8.341, 11.284], [1.492, 8.761, 13.169], [10.26, 2.956, 8.875], [2.582, 0.539, 6.667], [6.294, 7.138, 6.724], [2.477, 9.628, 10.799], [7.734, 7.048, 6.043], [5.169, 5.905, 15.133], [6.643, 5.27, 9.546], [9.411, 5.446, 10.662], [6.279, 8.146, 14.678], [4.341, 5.304, 10.653], [1.193, 1.236, 10.595], [10.331, 5.324, 7.655], [9.337, 5.798, 12.21], [0.434, 5.176, 10.097], [8.766, 2.769, 9.429], [1.488, 2.936, 14.987], [3.7, 4.014, 5.976], [5.866, 9.206, 9.611], [4.4, 9.876, 13.837], [1.826, 7.339, 21.26], [5.324, 0.656, 22.787], [0.076, 0.97, 20.961], [5.323, 3.464, 22.725], [2.638, 6.76, 14.835], [8.827, 2.089, 21.255], [5.487, 1.2, 16.61], [9.569, 0.151, 12.188], [1.824, 0.657, 22.783], [3.959, 3.519, 18.565], [7.399, 1.619, 17.208], [5.327, 8.717, 22.734], [5.327, 7.34, 21.264], [5.636, 4.799, 18.839], [1.734, 2.536, 19.051], [3.577, 10.005, 22.359], [1.92, 9.916, 18.733], [0.078, 10.007, 22.357], [8.318, 4.741, 18.408], [3.575, 0.971, 20.967], [8.826, 5.904, 22.785], [5.321, 5.903, 22.787], [7.08, 8.748, 20.782], [1.543, 0.93, 17.515], [0.076, 6.223, 20.965], [8.986, 0.799, 16.209], [5.313, 7.509, 19.106], [1.824, 5.903, 22.781], [3.575, 6.224, 20.965], [1.822, 3.464, 22.72], [7.075, 6.224, 20.972], [10.398, 2.13, 17.151], [3.569, 3.493, 20.77], [0.073, 4.753, 22.35], [3.295, 1.958, 17.158], [0.075, 8.744, 20.779], [1.87, 7.349, 18.965], [10.364, 3.538, 18.633], [3.572, 4.753, 22.351], [5.324, 2.089, 21.258], [8.794, 2.337, 19.236], [9.889, 7.214, 14.287], [7.077, 10.006, 22.363], [5.359, 3.213, 16.86], [1.824, 2.088, 21.251], [7.056, 6.379, 18.614], [1.829, 8.715, 22.729], [8.824, 3.465, 22.724], [0.071, 3.494, 20.767], [1.918, 6.411, 17.113], [3.326, 3.364, 15.511], [0.066, 8.592, 18.631], [9.998, 10.199, 17.643], [7.074, 3.498, 20.772], [7.076, 0.974, 20.974], [8.827, 8.716, 22.737], [10.026, 4.474, 14.285], [3.258, 8.103, 16.779], [7.074, 4.754, 22.356], [7.049, 3.19, 18.595], [3.792, 8.821, 18.583], [8.852, 7.502, 19.094], [8.83, 0.658, 22.784], [2.768, 8.9, 14.868], [3.15, 4.738, 17.042], [7.693, 5.824, 14.321], [7.108, 6.795, 16.719], [9.623, 9.572, 15.025], [3.584, 8.747, 20.778], [4.856, 10.195, 17.693], [8.827, 7.343, 21.265], [2.319, 0.935, 13.223], [0.361, 7.734, 16.736], [6.546, 9.675, 13.807], [1.947, 10.322, 15.842], [8.881, 8.249, 10.433], [7.971, 8.839, 12.917], [8.123, 0.226, 11.27], [9.725, 9.135, 13.168], [6.93, 0.231, 15.198], [7.273, 6.543, 9.228], [4.425, 1.723, 14.801], [0.595, 5.121, 17.759], [10.029, 8.128, 15.523], [5.307, 2.13, 19.157], [4.392, 6.843, 12.802], [10.102, 1.426, 11.401], [7.596, 9.274, 10.19], [1.578, 1.621, 12.115]]}, "structure_after_r2SCAN": {"cell_angstrom": [10.5, 10.5, 28.0], "elements": "O O O O O Si O Si O O O O Si O Si O Si O Si O O O O Si O Si Si Si O Si O O O Si O Si Si O Si Si O O Si O O Si O Si O O O O O O O Si Si O O O O Si O O O O O O Si O O Si O Hf O O O O Hf Hf O O Hf O O Hf O O Hf O Hf O O O O O Hf O Hf O O O O O O O Hf O O O Hf Hf Hf O O Hf O Hf Hf O O O Hf Hf Hf O O O O O O Hf Hf Hf O O Hf O O O O O O Hf O O Ti O Be O Be Ti O Be O O Be O O Be O Be", "tags": "000101110101011001100000000101101110000000101101110011000101111110111101122221211211221121212222121122221221211221121212221111222112111211111212111111111111111111", "positions_angstrom": [[1.98, 3.914, 7.972], [7.871, 2.614, 8.09], [5.545, 5.747, 6.594], [5.244, 8.137, 10.491], [4.013, 0.08, 6.014], [9.285, 5.78, 13.713], [6.049, 2.973, 10.486], [4.272, 6.931, 11.068], [9.98, 6.447, 5.213], [8.653, 4.059, 10.427], [4.756, 4.007, 8.362], [0.36, 2.529, 12.367], [0.583, 4.335, 8.702], [5.908, 0.336, 9.899], [1.69, 8.392, 11.396], [0.914, 9.46, 8.952], [7.845, 2.907, 6.475], [2.649, 7.162, 10.893], [1.935, 0.101, 9.575], [8.814, 4.104, 5.954], [8.344, 1.584, 5.64], [6.611, 7.559, 8.271], [1.002, 4.284, 5.559], [5.262, 9.753, 6.63], [1.362, 9.98, 6.438], [8.335, 0.04, 6.162], [10.143, 5.045, 6.053], [5.91, 1.434, 11.056], [5.351, 8.254, 6.007], [6.637, 6.62, 14.98], [6.962, 0.663, 12.096], [2.798, 0.661, 8.266], [8.761, 6.741, 9.848], [3.951, 0.863, 13.195], [9.582, 1.887, 14.505], [9.176, 7.733, 5.851], [5.084, 4.227, 6.792], [10.095, 8.07, 7.148], [2.203, 3.553, 6.384], [0.196, 9.522, 7.503], [6.27, 3.27, 6.224], [4.989, 9.603, 8.217], [0.166, 2.953, 13.976], [9.394, 0.018, 7.417], [8.804, 1.476, 10.363], [5.589, 4.37, 9.703], [2.123, 1.965, 6.079], [3.983, 5.899, 13.899], [4.502, 1.472, 11.818], [3.699, 4.373, 13.545], [6.756, 10.362, 6.501], [8.835, 9.25, 5.233], [10.528, 8.272, 11.148], [1.616, 8.659, 13.022], [10.26, 2.956, 8.875], [2.582, 0.539, 6.667], [6.294, 7.138, 6.724], [2.556, 9.637, 10.726], [7.734, 7.048, 6.043], [5.232, 5.824, 14.947], [6.851, 5.155, 9.171], [9.472, 5.437, 10.613], [6.228, 8.092, 14.433], [4.675, 5.438, 10.567], [1.2, 1.24, 10.502], [10.331, 5.324, 7.655], [9.446, 5.85, 12.126], [0.5, 5.174, 10.084], [8.764, 2.781, 9.422], [1.602, 2.978, 14.749], [3.7, 4.014, 5.976], [6.057, 9.221, 9.487], [4.474, 9.823, 13.543], [2.079, 7.246, 20.938], [5.576, 0.564, 22.466], [0.328, 0.877, 20.64], [5.575, 3.371, 22.404], [2.683, 6.585, 14.641], [9.079, 1.996, 20.933], [5.639, 1.148, 16.338], [9.655, 0.084, 12.037], [2.076, 0.564, 22.461], [4.217, 3.474, 18.251], [7.565, 1.567, 16.92], [5.58, 8.624, 22.412], [5.58, 7.248, 20.943], [5.869, 4.724, 18.536], [1.963, 2.437, 18.74], [3.829, 9.912, 22.038], [2.151, 9.805, 18.433], [0.33, 9.914, 22.036], [8.536, 4.669, 18.037], [3.828, 0.878, 20.646], [9.079, 5.811, 22.463], [5.574, 5.81, 22.466], [7.332, 8.656, 20.461], [1.784, 0.835, 17.245], [0.328, 6.13, 20.644], [9.169, 0.737, 16.018], [5.565, 7.429, 18.799], [2.077, 5.81, 22.459], [3.828, 6.131, 20.643], [2.075, 3.371, 22.399], [7.328, 6.132, 20.651], [10.642, 2.023, 16.855], [3.822, 3.4, 20.449], [0.326, 4.66, 22.028], [3.51, 1.865, 16.837], [0.328, 8.651, 20.458], [2.134, 7.244, 18.676], [10.609, 3.439, 18.325], [3.824, 4.66, 22.03], [5.577, 1.996, 20.937], [9.034, 2.259, 18.911], [9.953, 7.17, 14.186], [7.33, 9.914, 22.042], [5.517, 3.169, 16.515], [2.077, 1.996, 20.93], [7.315, 6.321, 18.312], [2.082, 8.622, 22.407], [9.077, 3.372, 22.402], [0.323, 3.402, 20.445], [2.114, 6.305, 16.824], [3.496, 3.285, 15.213], [0.322, 8.521, 18.35], [10.195, 10.126, 17.427], [7.326, 3.405, 20.451], [7.328, 0.881, 20.652], [9.08, 8.623, 22.415], [10.035, 4.443, 14.189], [3.522, 7.963, 16.49], [7.326, 4.661, 22.035], [7.291, 3.128, 18.288], [4.032, 8.705, 18.287], [9.097, 7.407, 18.78], [9.083, 0.565, 22.463], [2.989, 8.763, 14.649], [3.319, 4.629, 16.763], [7.708, 5.798, 14.076], [7.252, 6.804, 16.441], [9.818, 9.543, 14.84], [3.837, 8.654, 20.456], [5.029, 10.115, 17.403], [9.08, 7.25, 20.943], [2.392, 0.991, 13.036], [0.635, 7.708, 16.469], [6.633, 9.625, 13.583], [2.207, 10.225, 15.571], [9.033, 8.206, 10.338], [8.092, 8.76, 12.8], [8.198, 0.147, 11.12], [9.848, 9.078, 13.017], [7.051, 0.117, 14.985], [7.397, 6.508, 9.107], [4.604, 1.67, 14.465], [0.767, 5.054, 17.466], [10.211, 8.106, 15.346], [5.543, 2.046, 18.81], [4.413, 6.916, 12.7], [10.142, 1.41, 11.308], [7.787, 9.232, 10.094], [1.618, 1.686, 11.972]]}, "run_times": ["melt and quench of 2 cells with the learned potential PET-MAD, 64 runs (162 atoms): 3,351 to 7,059 s each on 4 vCPUs (AMD EPYC).", "r²SCAN relaxation, 128 runs (162 atoms): 124 to 1,234 s each on 16 vCPUs (AMD EPYC, Intel Xeon).", "HSE06 single point, 4 runs (162 atoms): 381 to 1,154 s each on 16 vCPUs (AMD EPYC, Intel Xeon)."]}